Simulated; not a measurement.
{"material": "amorphous Al₅₅Mg₂₁Si₁₈Ca₆ oxide", "family": "silicate glasses and oxynitrides", "design": {"base": "Al", "second": "Si", "second_percent": 18, "third": "Ca", "third_percent": 6, "fourth": "Mg", "fourth_percent": 21, "nitrogen": 0}, "nominal_atomic_percent": {"Al": 22.4, "Ca": 2.44, "Mg": 8.55, "O": 59.27, "Si": 7.33}, "method": "One cell of this glass, which learned potentials quenched from the melt and DFT then relaxed. One cell's values scatter about the glass's. Springs kept the hot anions from pairing. So fast a quench leaves more disorder than a real glass has, and the composition may really crystallise or unmix. VASP then calculated the cells in r²SCAN+rVV10 at one k-point, without spin. A cell counts as relaxed if no force is over 0.15 eV/Å. A learned potential proposes how the ions follow a strain or a field, and directions in which it slides are pinned. That can leave one cell's modulus a fifth too high. The moduli are Voigt's averages, an upper bound. Neighbours are counted within 1.32 times the cation's usual distance to its three nearest anions, and their means are over the cations. The mean bond length averages each kind of bond's median. The formation energy is from the elements' crystals and molecules, whose runs had their own cutoff and k-meshes, with no correction. The electrons' responses are plain r²SCAN's. The spectrum is of independent electrons on a finer mesh, with the empty bands raised by HSE06's shift. Tauc's line is fitted where α is 30,000 to 200,000 per cm, and no gap is given where it ends well below the cells' lowest transitions. The index is at 633 nm, from ε∞ in a finite field, with that spectrum's dispersion.", "check_against_measurements": {"summary": "Against measurements on dense films and bulk glasses of oxides and oxynitrides, this method's mean error, and its root-mean-square error in a change, were: density 1% low and 5% (45 cases); Young's modulus 18% low and 21% (29 cases); index 1% high and 3% (34 cases); dielectric constant κ 3% low and 37% (76 cases); Tauc gap 13% low and 23% (31 cases, and 1 with no value). Over amorphous materials of all sorts, they were 1% high and 2% for 50 bond lengths, and 1% high and 13% for 53 coordination numbers. No formation energy or thermal conductivity was compared.", "properties": {"density": {"bar": "met", "least_change_taken_as_resolved": "12%"}, "Young's modulus": {"bar": "missed, with an error in a change of 21% (23% among films), against a bar of 11% and 64% for predicting no change", "least_change_taken_as_resolved": "26%"}, "refractive index": {"bar": "missed, with an error in a change of 4.1% among films, against a bar of 3.5% and 19% for predicting no change", "least_change_taken_as_resolved": "7%"}, "dielectric constant κ": {"bar": "missed, with an error in a change of 37% (45% among films), against a bar of 15% and 90% for predicting no change", "least_change_taken_as_resolved": "45%"}, "Tauc gap": {"bar": "missed, with an error in a change of 23%, against a bar of 9% and 39% for predicting no change", "least_change_taken_as_resolved": "26%"}, "mean bond length": {"bar": "missed, with an error in a change of 2.7% among films, against a bar of 2% and 22% for predicting no change", "least_change_taken_as_resolved": "4%"}, "mean coordination number": {"bar": "missed, with an error in a change of 13% (15% among films), against a bar of 10% and 69% for predicting no change", "least_change_taken_as_resolved": "17%"}}}, "atoms_in_the_cell": {"Al": 22, "Ca": 2, "Mg": 9, "O": 58, "Si": 7}, "density_g_per_cm3": 2.973, "youngs_modulus_gpa": 134.464, "mean_coordination": 4.55, "mean_bond_length_angstrom": 1.863, "formation_energy_ev_per_atom": -3.138, "static_dielectric_constant": 8.035, "refractive_index": 1.645, "tauc_gap_ev": 5.54, "bulk_modulus_gpa": 105.261, "shear_modulus_gpa": 52.236, "electronic_dielectric_constant": 2.664, "hse06_gap_between_levels_at_gamma_ev": 4.704, "failures": [], "structure_from_the_learned_potential": {"cubic_cell_side_angstrom": 10.412, "positions_angstrom": {"Al": [[2.968, 1.812, 8.715], [0.784, 6.147, 5.886], [7.952, 8.302, 8.414], [7.435, 6.359, 0.11], [5.642, 9.855, 3.674], [0.187, 2.637, 8.978], [0.739, 1.542, 3.412], [8.07, 4.897, 5.243], [10.128, 5.302, 0.426], [4.458, 4.516, 2.721], [7.793, 4.158, 2.617], [5.042, 1.274, 0.772], [3.38, 1.615, 3.16], [2.145, 3.389, 0.857], [8.328, 0.854, 2.624], [9.568, 10.132, 0.009], [3.016, 9.505, 8.186], [9.262, 5.297, 7.86], [6.788, 8.939, 1.022], [8.896, 7.012, 2.789], [5.129, 4.136, 10.286], [1.037, 7.75, 0.952]], "Ca": [[3.968, 4.711, 6.742], [8.064, 2.775, 10.352]], "Mg": [[0.425, 4.659, 3.381], [4.971, 6.882, 8.904], [4.391, 1.436, 6.417], [0.536, 9.429, 7.436], [8.69, 0.855, 7.386], [1.231, 3.094, 6.173], [1.703, 0.621, 0.377], [6.163, 2.359, 4.301], [5.917, 6.914, 3.132]], "O": [[1.998, 4.896, 5.954], [0.69, 2.984, 4.3], [5.928, 8.483, 4.84], [1.968, 1.944, 2.024], [9.943, 0.48, 3.005], [5.603, 8.767, 2.299], [2.429, 7.626, 1.93], [8.183, 10.097, 1.157], [3.927, 6.073, 3.436], [10.036, 1.419, 10.161], [8.233, 2.516, 2.082], [3.708, 4.21, 1.084], [1.256, 6.381, 4.009], [9.3, 9.46, 8.783], [9.593, 5.305, 6.024], [1.128, 6.402, 10.165], [3.521, 1.551, 0.002], [10.316, 2.147, 7.362], [4.222, 3.054, 3.723], [5.917, 2.748, 0.574], [5.887, 10.373, 10.37], [4.629, 0.733, 2.379], [8.5, 6.557, 8.924], [6.882, 8.057, 9.876], [1.849, 8.188, 8.414], [8.352, 4.941, 0.842], [7.491, 7.288, 1.741], [6.132, 4.883, 2.53], [1.919, 0.332, 8.813], [2.159, 0.597, 4.102], [5.776, 2.73, 6.216], [5.325, 3.747, 8.522], [0.767, 4.298, 1.451], [8.948, 5.357, 3.434], [2.948, 2.501, 7.086], [4.418, 0.211, 4.876], [6.832, 9.719, 7.894], [10.067, 6.867, 1.524], [2.508, 9.826, 6.494], [2.991, 8.385, 4.334], [4.473, 0.6, 8.139], [6.865, 6.171, 4.894], [5.597, 6.885, 7.081], [7.443, 2.088, 8.244], [8.021, 7.897, 6.522], [1.808, 3.014, 9.556], [0.253, 7.893, 6.026], [5.822, 5.721, 10.225], [4.433, 8.748, 8.907], [8.9, 8.224, 4.021], [9.463, 10.063, 6.085], [0.598, 6.022, 7.763], [7.61, 4.469, 7.126], [0.648, 9.402, 0.604], [9.768, 4.203, 9.264], [7.613, 3.517, 4.34], [3.253, 5.942, 8.579], [6.956, 0.613, 3.717]], "Si": [[2.949, 9.842, 4.966], [1.79, 6.583, 8.685], [6.495, 7.408, 5.884], [9.275, 8.573, 5.525], [5.556, 9.953, 8.821], [2.609, 7.073, 3.415], [6.575, 3.246, 7.549]]}}, "structure_relaxed_by_dft": {"cubic_cell_side_angstrom": 10.405, "positions_angstrom": {"Al": [[2.96, 1.807, 8.712], [0.787, 6.149, 5.883], [7.943, 8.294, 8.408], [7.426, 6.353, 0.114], [5.635, 9.849, 3.664], [0.179, 2.641, 8.972], [0.743, 1.536, 3.413], [8.075, 4.897, 5.226], [10.115, 5.298, 0.426], [4.455, 4.514, 2.721], [7.789, 4.153, 2.606], [5.04, 1.276, 0.774], [3.379, 1.615, 3.158], [2.133, 3.389, 0.864], [8.328, 0.847, 2.622], [9.56, 10.125, 0.008], [3.007, 9.49, 8.187], [9.254, 5.29, 7.852], [6.779, 8.933, 1.02], [8.888, 7.014, 2.783], [5.114, 4.137, 10.277], [1.03, 7.744, 0.945]], "Ca": [[3.98, 4.725, 6.731], [8.047, 2.771, 10.34]], "Mg": [[0.421, 4.653, 3.387], [4.971, 6.884, 8.907], [4.381, 1.447, 6.41], [0.534, 9.428, 7.454], [8.702, 0.887, 7.36], [1.243, 3.112, 6.169], [1.717, 0.608, 0.383], [6.171, 2.356, 4.292], [5.909, 6.907, 3.126]], "O": [[2.022, 4.916, 5.933], [0.71, 2.983, 4.299], [5.929, 8.479, 4.83], [1.967, 1.942, 2.023], [9.937, 0.468, 3.025], [5.588, 8.755, 2.293], [2.42, 7.632, 1.928], [8.179, 10.086, 1.16], [3.919, 6.068, 3.429], [10.012, 1.418, 10.143], [8.233, 2.508, 2.071], [3.699, 4.208, 1.089], [1.242, 6.381, 3.998], [9.293, 9.445, 8.783], [9.591, 5.309, 6.013], [1.13, 6.386, 10.163], [3.52, 1.543, 10.404], [10.315, 2.166, 7.347], [4.22, 3.053, 3.718], [5.907, 2.754, 0.574], [5.89, 10.371, 10.366], [4.63, 0.731, 2.381], [8.494, 6.551, 8.921], [6.872, 8.05, 9.871], [1.846, 8.169, 8.409], [8.342, 4.935, 0.844], [7.479, 7.282, 1.741], [6.129, 4.879, 2.532], [1.906, 0.328, 8.806], [2.164, 0.591, 4.097], [5.767, 2.742, 6.202], [5.329, 3.748, 8.517], [0.754, 4.292, 1.459], [8.937, 5.36, 3.427], [2.945, 2.512, 7.091], [4.421, 0.204, 4.878], [6.817, 9.695, 7.88], [10.044, 6.869, 1.505], [2.505, 9.812, 6.495], [2.993, 8.369, 4.343], [4.464, 0.599, 8.128], [6.857, 6.162, 4.892], [5.596, 6.889, 7.083], [7.434, 2.079, 8.23], [8.021, 7.892, 6.516], [1.797, 3.004, 9.56], [0.262, 7.888, 6.032], [5.813, 5.716, 10.222], [4.421, 8.745, 8.924], [8.9, 8.221, 4.017], [9.464, 10.061, 6.089], [0.606, 5.992, 7.759], [7.614, 4.465, 7.118], [0.646, 9.398, 0.601], [9.755, 4.2, 9.262], [7.622, 3.509, 4.334], [3.262, 5.925, 8.581], [6.956, 0.609, 3.711]], "Si": [[2.95, 9.829, 4.968], [1.794, 6.563, 8.684], [6.496, 7.407, 5.879], [9.278, 8.569, 5.523], [5.55, 9.948, 8.818], [2.602, 7.069, 3.411], [6.573, 3.248, 7.537]]}}, "run_times": ["melt and quench on the learned potential PET-MAD-S 1.6 (with VASP's single points, to correct its pressure), 6 runs (96 to 100 atoms): 5,513 to 8,410 s each on 4 vCPUs (AMD EPYC).", "r²SCAN+rVV10 relaxation in VASP, 6 runs (96 to 100 atoms): 219 to 503 s each on 16 vCPUs (AMD EPYC, Intel Xeon).", "r²SCAN response to a field in VASP, 4 runs (98 to 100 atoms): 443 to 1,560 s each on 16 vCPUs (AMD EPYC, Intel Xeon).", "r²SCAN+rVV10 force constants in VASP, 4 runs (98 to 100 atoms): 404 to 913 s each on 16 vCPUs (AMD EPYC, Intel Xeon).", "r²SCAN+rVV10 elastic constants in VASP, 6 runs (96 to 100 atoms): 711 to 1,433 s each on 16 vCPUs (AMD EPYC, Intel Xeon).", "HSE06 levels in VASP, 4 runs (98 to 100 atoms): 117 to 207 s each on 16 vCPUs (AMD EPYC).", "r²SCAN optical spectrum in VASP, 4 runs (98 to 100 atoms): 479 to 737 s each on 16 vCPUs (AMD EPYC)."]}